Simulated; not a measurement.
{"material": "amorphous Si₈₀B₂₀ oxynitride with 72% N", "family": "silicate glasses and oxynitrides", "design": {"base": "Si", "second": "B", "second_percent": 20, "third": null, "third_percent": 0, "fourth": null, "fourth_percent": 0, "nitrogen": 72}, "nominal_atomic_percent": {"B": 8.34, "N": 41.96, "O": 16.32, "Si": 33.37}, "method": "One cell of this glass, which learned potentials quenched from the melt and DFT then relaxed. One cell's values scatter about the glass's. Springs kept the hot anions from pairing. So fast a quench leaves more disorder than a real glass has, and the composition may really crystallise or unmix. VASP then calculated the cells in r²SCAN+rVV10 at one k-point, without spin. A cell counts as relaxed if no force is over 0.15 eV/Å. A learned potential proposes how the ions follow a strain or a field, and directions in which it slides are pinned. That can leave one cell's modulus a fifth too high. The moduli are Voigt's averages, an upper bound. Neighbours are counted within 1.32 times the cation's usual distance to its three nearest anions, and their means are over the cations. The mean bond length averages each kind of bond's median. The formation energy is from the elements' crystals and molecules, whose runs had their own cutoff and k-meshes, with no correction. The electrons' responses are plain r²SCAN's. The spectrum is of independent electrons on a finer mesh, with the empty bands raised by HSE06's shift. Tauc's line is fitted where α is 30,000 to 200,000 per cm, and no gap is given where it ends well below the cells' lowest transitions. The index is at 633 nm, from ε∞ in a finite field, with that spectrum's dispersion.", "check_against_measurements": {"summary": "Against measurements on dense films and bulk glasses of oxides and oxynitrides, this method's mean error, and its root-mean-square error in a change, were: density 1% low and 5% (45 cases); Young's modulus 18% low and 21% (29 cases); index 1% high and 3% (34 cases); dielectric constant κ 3% low and 37% (76 cases); Tauc gap 13% low and 23% (31 cases, and 1 with no value). Over amorphous materials of all sorts, they were 1% high and 2% for 50 bond lengths, and 1% high and 13% for 53 coordination numbers. No formation energy or thermal conductivity was compared.", "properties": {"density": {"bar": "met", "least_change_taken_as_resolved": "12%"}, "Young's modulus": {"bar": "missed, with an error in a change of 21% (23% among films), against a bar of 11% and 64% for predicting no change", "least_change_taken_as_resolved": "26%"}, "refractive index": {"bar": "missed, with an error in a change of 4.1% among films, against a bar of 3.5% and 19% for predicting no change", "least_change_taken_as_resolved": "7%"}, "dielectric constant κ": {"bar": "missed, with an error in a change of 37% (45% among films), against a bar of 15% and 90% for predicting no change", "least_change_taken_as_resolved": "45%"}, "Tauc gap": {"bar": "missed, with an error in a change of 23%, against a bar of 9% and 39% for predicting no change", "least_change_taken_as_resolved": "26%"}, "mean bond length": {"bar": "missed, with an error in a change of 2.7% among films, against a bar of 2% and 22% for predicting no change", "least_change_taken_as_resolved": "4%"}, "mean coordination number": {"bar": "missed, with an error in a change of 13% (15% among films), against a bar of 10% and 69% for predicting no change", "least_change_taken_as_resolved": "17%"}}}, "atoms_in_the_cell": {"B": 8, "N": 42, "O": 17, "Si": 34}, "density_g_per_cm3": 2.74, "youngs_modulus_gpa": 188.668, "mean_coordination": 3.857, "mean_bond_length_angstrom": 1.67, "formation_energy_ev_per_atom": -1.491, "bulk_modulus_gpa": 121.228, "shear_modulus_gpa": 76.038, "failures": [], "structure_from_the_learned_potential": {"cubic_cell_side_angstrom": 10.503, "positions_angstrom": {"B": [[5.973, 7.674, 8.637], [7.781, 7.942, 4.633], [5.31, 8.539, 10.154], [5.014, 0.337, 3.81], [6.35, 2.788, 10.204], [7.915, 6.154, 8.139], [2.418, 0.544, 7.476], [8.973, 9.793, 1.439]], "N": [[0.113, 3.271, 1.713], [8.755, 7.375, 8.431], [6.656, 4.316, 10.22], [4.593, 6.253, 6.04], [10.12, 0.045, 1.933], [1.882, 1.828, 7.201], [1.966, 6.386, 4.876], [8.534, 1.852, 3.207], [10.124, 5.563, 3.994], [9.863, 1.465, 8.125], [1.594, 10.278, 3.982], [6.52, 6.497, 8.008], [4.592, 7.979, 9.027], [6.609, 8.65, 9.504], [5.956, 3.929, 7.106], [4.327, 5.592, 0.924], [9.005, 8.532, 0.631], [4.757, 2.915, 10.051], [4.193, 0.997, 4.839], [2.474, 7.479, 7.52], [5.181, 3.569, 4.317], [0.102, 9.104, 7.305], [0.088, 6.231, 6.924], [0.441, 8.035, 3.073], [9.086, 5.637, 1.394], [4.887, 8.437, 1.016], [5.301, 6.494, 3.32], [2.3, 10.245, 8.721], [1.381, 1.707, 10.142], [0.402, 3.782, 9.068], [6.327, 1.906, 1.049], [6.861, 6.667, 0.993], [1.475, 5.656, 2.112], [4.249, 9.821, 3.225], [8.979, 7.803, 5.455], [2.081, 9.67, 1.204], [7.796, 2.681, 5.967], [4.14, 5.346, 8.665], [0.607, 4.017, 6.333], [8.506, 4.807, 7.905], [7.266, 2.232, 8.976], [8.195, 7.688, 3.247]], "O": [[10.475, 1.934, 4.992], [6.526, 8.196, 5.115], [6.266, 0.764, 3.577], [7.715, 10.259, 1.644], [2.581, 10.057, 6.471], [8.634, 10.125, 8.841], [3.801, 8.325, 5.15], [6.836, 4.354, 2.345], [9.044, 1.705, 0.374], [2.361, 4.118, 0.289], [7.004, 5.076, 4.853], [3.829, 2.33, 2.362], [2.281, 6.725, 10.15], [8.831, 0.251, 5.905], [2.423, 2.97, 4.629], [3.902, 0.596, 0.34], [3.028, 7.652, 2.571]], "Si": [[8.275, 8.588, 9.567], [5.189, 7.343, 4.802], [9.703, 7.288, 3.949], [10.394, 4.947, 2.326], [0.943, 9.682, 2.588], [8.329, 7.255, 1.603], [3.575, 9.076, 1.882], [9.69, 7.635, 7.016], [6.442, 3.646, 5.501], [7.446, 5.056, 1.006], [4.905, 4.591, 10.09], [1.741, 6.927, 3.212], [3.09, 10.14, 4.575], [10.261, 4.711, 7.73], [7.482, 3.357, 7.668], [5.288, 6.863, 1.605], [2.603, 5.616, 0.839], [7.171, 1.161, 2.314], [1.273, 2.596, 5.712], [3.878, 2.49, 4.023], [9.731, 1.766, 1.927], [9.567, 10.482, 7.324], [1.0, 3.294, 0.185], [5.987, 4.925, 3.575], [0.597, 5.478, 5.447], [5.282, 5.445, 7.392], [8.628, 1.354, 9.362], [4.612, 1.959, 0.939], [1.791, 9.023, 7.622], [2.343, 0.292, 10.403], [3.333, 6.847, 8.912], [0.841, 2.183, 8.556], [8.851, 1.706, 4.987], [3.072, 7.031, 5.988]]}}, "structure_relaxed_by_dft": {"cubic_cell_side_angstrom": 10.485, "positions_angstrom": {"B": [[5.956, 7.67, 8.622], [7.764, 7.951, 4.622], [5.301, 8.547, 10.127], [5.003, 0.329, 3.829], [6.341, 2.77, 10.18], [7.895, 6.139, 8.127], [2.436, 0.548, 7.463], [8.96, 9.782, 1.437]], "N": [[0.112, 3.26, 1.712], [8.737, 7.366, 8.419], [6.641, 4.297, 10.199], [4.596, 6.244, 6.03], [10.107, 0.049, 1.931], [1.895, 1.823, 7.176], [1.959, 6.364, 4.867], [8.511, 1.851, 3.201], [10.096, 5.554, 3.988], [9.858, 1.464, 8.102], [1.567, 10.265, 4.012], [6.501, 6.486, 8.003], [4.571, 7.963, 9.02], [6.594, 8.672, 9.465], [5.948, 3.92, 7.091], [4.318, 5.582, 0.924], [8.995, 8.526, 0.624], [4.735, 2.902, 10.026], [4.168, 1.005, 4.838], [2.463, 7.445, 7.505], [5.174, 3.566, 4.304], [0.116, 9.091, 7.283], [0.08, 6.216, 6.909], [0.443, 8.023, 3.075], [9.075, 5.628, 1.385], [4.884, 8.434, 1.011], [5.305, 6.486, 3.312], [2.306, 10.217, 8.707], [1.394, 1.7, 10.12], [0.407, 3.775, 9.055], [6.307, 1.903, 1.057], [6.848, 6.658, 0.973], [1.472, 5.643, 2.119], [4.238, 9.791, 3.246], [8.956, 7.793, 5.448], [2.076, 9.653, 1.221], [7.785, 2.673, 5.957], [4.119, 5.325, 8.646], [0.613, 4.003, 6.328], [8.49, 4.795, 7.894], [7.252, 2.212, 8.955], [8.182, 7.69, 3.234]], "O": [[10.454, 1.934, 4.973], [6.504, 8.213, 5.101], [6.253, 0.759, 3.589], [7.698, 10.235, 1.655], [2.613, 10.03, 6.456], [8.629, 10.11, 8.816], [3.781, 8.304, 5.142], [6.841, 4.35, 2.334], [9.024, 1.694, 0.371], [2.356, 4.116, 0.297], [7.003, 5.069, 4.843], [3.809, 2.325, 2.353], [2.264, 6.719, 10.139], [8.81, 0.244, 5.887], [2.406, 2.984, 4.595], [3.904, 0.573, 0.348], [3.038, 7.623, 2.557]], "Si": [[8.259, 8.582, 9.547], [5.182, 7.34, 4.79], [9.679, 7.281, 3.944], [10.374, 4.938, 2.325], [0.938, 9.673, 2.606], [8.314, 7.249, 1.59], [3.58, 9.065, 1.885], [9.671, 7.623, 7.006], [6.435, 3.636, 5.49], [7.437, 5.052, 0.987], [4.887, 4.575, 10.07], [1.745, 6.918, 3.21], [3.073, 10.12, 4.595], [10.242, 4.701, 7.72], [7.469, 3.342, 7.656], [5.277, 6.86, 1.598], [2.596, 5.615, 0.849], [7.147, 1.156, 2.316], [1.274, 2.586, 5.694], [3.869, 2.489, 4.015], [9.71, 1.76, 1.926], [9.564, 10.467, 7.296], [1.001, 3.283, 0.183], [5.985, 4.919, 3.561], [0.588, 5.458, 5.438], [5.274, 5.432, 7.384], [8.621, 1.351, 9.336], [4.598, 1.951, 0.932], [1.8, 8.997, 7.605], [2.34, 0.277, 10.394], [3.318, 6.826, 8.898], [0.858, 2.183, 8.529], [8.832, 1.701, 4.97], [3.067, 6.998, 5.977]]}}, "run_times": ["melt and quench on the learned potential PET-MAD-S 1.6 (with VASP's single points, to correct its pressure), 6 runs (98 to 103 atoms): 6,531 to 7,453 s each on 4 vCPUs (AMD EPYC).", "r²SCAN+rVV10 relaxation in VASP, 6 runs (98 to 103 atoms): 173 to 989 s each on 16 vCPUs (AMD EPYC, Intel Xeon).", "r²SCAN response to a field in VASP, 4 runs (98 to 103 atoms): 628 to 1,285 s each on 16 vCPUs (AMD EPYC).", "r²SCAN+rVV10 force constants in VASP, 4 runs (98 to 103 atoms): 352 to 701 s each on 16 vCPUs (AMD EPYC, Intel Xeon).", "r²SCAN+rVV10 elastic constants in VASP, 6 runs (98 to 103 atoms): 517 to 2,594 s each on 16 vCPUs (AMD EPYC, Intel Xeon).", "HSE06 levels in VASP, 4 runs (98 to 103 atoms): 84 to 173 s each on 16 vCPUs (AMD EPYC, Intel Xeon).", "r²SCAN optical spectrum in VASP, 4 runs (98 to 103 atoms): 356 to 730 s each on 16 vCPUs (AMD EPYC, Intel Xeon)."]}